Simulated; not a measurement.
{"formula": "Bi2V3(PO4)6", "space_group": "P1", "property": "band gap", "method": {"name": "HSE06, without phonons or spin–orbit coupling, but for the values that name the coupling", "program": "dft", "known_error": "In our tests on seven magnetic oxides of Ti or V, HSE06's gap was 0.9 to 2.2 eV wider than the measured one."}, "notes": ["The least direct gap is taken within one spin.", "HSE06 can hold up moments and open a false gap in a compound that is really a metal, as many with one d electron or a mixed valence are.", "That is with the moments along c, and is only an estimate, since a magnet's band edges may be other states in the two methods.", "Coordinates of k are in the reciprocal axes of the conventional cell.", "The remaining notes are on the crystal's structure and ground state.", "r²SCAN+U can choose the wrong magnetic order, or give one to a crystal that really has none.", "A U can give moments to a compound with one d electron that really has none, as it does the metal SrVO₃, and VO₂, whose ions really pair.", "With a U, an order of the d orbitals can distort a crystal far more than it really does."], "caution": "The crystal's structure or ground state is in some doubt; see the notes after the results.", "structure": {"cell": {"a": 8.288, "b": 8.337, "c": 8.832, "alpha": 117.53, "beta": 90.17, "gamma": 119.81}, "sites": [["Bi", "1a", 0, 0, 0], ["Bi", "1a", 0.4731, 0.9533, 0.4193], ["V", "1a", 0.1439, 0.3106, 0.4631], ["V", "1a", 0.6306, 0.2835, 0.9193], ["V", "1a", 0.8387, 0.6909, 0.5237], ["P", "1a", 0.0103, 0.7833, 0.2351], ["P", "1a", 0.2252, 0.8088, 0.7424], ["P", "1a", 0.4471, 0.4762, 0.2371], ["P", "1a", 0.5778, 0.5247, 0.7436], ["P", "1a", 0.7594, 0.2276, 0.234], ["P", "1a", 0.9309, 0.1726, 0.7437], ["O", "1a", 0.0109, 0.2067, 0.5874], ["O", "1a", 0.0901, 0.2878, 0.909], ["O", "1a", 0.0954, 0.8564, 0.6653], ["O", "1a", 0.0995, 0.006, 0.2482], ["O", "1a", 0.176, 0.7577, 0.2673], ["O", "1a", 0.1817, 0.5839, 0.6002], ["O", "1a", 0.1837, 0.833, 0.915], ["O", "1a", 0.2433, 0.3618, 0.2632], ["O", "1a", 0.3885, 0.4203, 0.6034], ["O", "1a", 0.4343, 0.9749, 0.757], ["O", "1a", 0.4508, 0.3195, 0.0591], ["O", "1a", 0.4974, 0.6876, 0.2518], ["O", "1a", 0.5299, 0.3421, 0.781], ["O", "1a", 0.5639, 0.0882, 0.256], ["O", "1a", 0.584, 0.5222, 0.3884], ["O", "1a", 0.6523, 0.7419, 0.9136], ["O", "1a", 0.7221, 0.2022, 0.0503], ["O", "1a", 0.7432, 0.5495, 0.6576], ["O", "1a", 0.7867, 0.2387, 0.757], ["O", "1a", 0.8095, 0.9256, 0.6712], ["O", "1a", 0.8573, 0.5931, 0.0552], ["O", "1a", 0.8727, 0.4682, 0.3742], ["O", "1a", 0.8941, 0.1539, 0.2507], ["O", "1a", 0.9139, 0.809, 0.3828]], "relaxed_in": "r²SCAN+U (U = 1 eV on V)", "starting_structure": "a calculated one from the Materials Project"}, "values": {"band_gap_eV": 2.12, "gap_type": "indirect, but nearly direct", "valence_top_at": "zone-boundary point k = (0, 0, 0.5)", "conduction_bottom_at": "zone-boundary point k = (0, 0.5, 0)", "least_direct_gap_eV": 2.14, "least_direct_gap_at": "zone-boundary point k = (0, 0.5, 0)", "band_gap_with_spin_orbit_eV": 2.11, "sizes_of_the_largest_moments_within_atomic_spheres_μB": {"V": 0.8}}, "ground_state": {"method": "r²SCAN+U", "program": "dft", "energy_above_hull_meV_per_atom": 74, "band_gap_eV": 0.55, "band_gap_with_spin_orbit_eV": 0.54, "magnetic_order": "ferromagnetic", "kind_of_order_is_decided_in_this_method": false}, "notes_on_the_results": {"notes": ["Both edges belong to the majority spin.", "The gap with spin–orbit coupling is HSE06's, less the 0.01 eV that the coupling takes from the gap in r²SCAN+U on this structure.", "The coupling changes the ground state's gap by at most a third, and on average narrows its direct gaps by under a third of the least one, so the bands are taken not to be inverted by it.", "The remaining notes are on the crystal's structure and ground state.", "The crystal's relaxation began in space group R3 with 35 atoms in the primitive cell, and didn't keep that symmetry.", "Started from a learned potential's guess instead, DFT relaxes the crystal into another form, with space group P1 and 13.08 Å³ per atom, which is 6 meV per atom lower, and which the energy above the hull doesn't count.", "The magnetic order is undecided, since an order that lay near or below parallel spins in rougher runs has no final run on this structure."]}, "run_times": {"this_property": ["HSE06 single point with band energies (35 atoms, 3×3×3 k-mesh, bands at 8 k-points, spin-polarised): 3.5 min on 32 vCPUs (Intel Xeon)."]}}